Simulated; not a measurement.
{"formula": "MgZrPd2Bi2", "space_group": "I-42d", "property": "phonon spectrum", "method": {"name": "harmonic phonons by finite displacements in r²SCAN", "program": "The DFT code for the forces and phonopy 4.13 for the interpolation, with our own scripts for the force constants and sums", "known_error": "In our tests on crystals that r²SCAN makes metals without moments, the entropy at 298 K was typically 2% from the measured one and at worst 13% too low (13 crystals), the highest optical frequency at Γ, without any longitudinal shift, typically 4% and at worst 14% (14), and the zone's boundary wasn't tested."}, "notes": ["The force constants are from frozen waves at 4 distinct wavevectors, on a superlattice that is at least 12 Å across.", "The electrons are smeared by 0.15 eV, which weakens any anomaly that comes from the Fermi surface.", "The sums over the modes are given whether or not the crystal survives to each temperature, and leave out anharmonicity, thermal expansion and the electrons' part.", "The k-points can move a metal's low modes far: in our tests a denser mesh raised one by half in one metal, and made a large imaginary one real in another.", "An instability that the Fermi surface causes between the calculated wavevectors could be missed, as could a weak one to a uniform strain.", "The Debye temperature is that of a Debye spectrum with the same mean frequency, and can lie far from the usual one, which rests on the sound waves.", "The dispersion's lines are in the reciprocal axes of the conventional cell, and run from Γ up to the wave that doubles the primitive cell. A point with * is interpolated, which is least sure for the lowest branches, and can make a real mode imaginary.", "Wavevectors q are in the reciprocal axes of the conventional cell.", "The vibrations are calculated without spin–orbit coupling, which can shift them with such heavy atoms."], "caution": "Some of these results are doubtful; see the notes after them.", "structure": {"cell": {"a": 6.465, "c": 12.996}, "sites": [["Mg", "4a", 0, 0, 0], ["Zr", "4b", 0, 0, 0.5], ["Pd", "8d", 0.2623, 0.25, 0.125], ["Bi", "8c", 0, 0, 0.2454]], "relaxed_in": "r²SCAN", "starting_structure": "a calculated one from the Open Quantum Materials Database"}, "values": {"has_imaginary_modes": false, "highest_frequency_cm-1": 214, "optical_frequencies_at_gamma_cm-1": [68, 68, 78, 78, 80, 81, 87, 87, 91, 124, 124, 127, 131, 131, 133, 143, 144, 148, 148, 157, 159, 172, 175, 179, 179, 186, 186, 190, 190, 192, 194, 194, 199], "frequencies_at_zone_boundary_cm-1": {"q = (0, 0, 1)": [45, 45, 50, 50, 71, 71, 72, 72, 86, 86, 90, 90, 123, 123, 126, 126, 139, 139, 141, 141, 142, 142, 147, 147, 183, 183, 183, 183, 185, 185, 189, 189, 194, 194, 202, 202], "q = (1/2, 0, 1/2)": [49, 52, 56, 57, 70, 74, 75, 79, 86, 93, 93, 97, 121, 125, 126, 126, 131, 138, 140, 145, 146, 151, 152, 161, 174, 176, 179, 180, 184, 186, 188, 190, 196, 197, 203, 209], "q = (1/2, 1/2, 0)": [56, 56, 59, 59, 65, 65, 70, 70, 95, 95, 104, 104, 122, 122, 131, 131, 136, 136, 145, 145, 148, 148, 154, 154, 176, 176, 177, 177, 181, 181, 191, 191, 202, 202, 214, 214]}, "dispersion_cm-1": {"(ζ, 0, 0)": {"ζ = 0": [0, 0, 0, 68, 68, 78, 78, 80, 81, 87, 87, 91, 124, 124, 127, 131, 131, 133, 143, 144, 148, 148, 157, 159, 172, 175, 179, 179, 186, 186, 190, 190, 192, 194, 194, 199], "ζ = 1/2*": [47, 48, 61, 62, 68, 68, 76, 82, 86, 88, 96, 99, 122, 125, 125, 126, 131, 137, 142, 143, 144, 151, 154, 160, 174, 176, 179, 181, 184, 187, 188, 192, 194, 197, 205, 208], "ζ = 1": [45, 45, 50, 50, 71, 71, 72, 72, 86, 86, 90, 90, 123, 123, 126, 126, 139, 139, 141, 141, 142, 142, 147, 147, 183, 183, 183, 183, 185, 185, 189, 189, 194, 194, 202, 202]}, "(ζ, ζ, 0)": {"ζ = 0": [0, 0, 0, 68, 68, 78, 78, 80, 81, 87, 87, 91, 124, 124, 127, 131, 131, 133, 143, 144, 148, 148, 157, 159, 172, 175, 179, 179, 186, 186, 190, 190, 192, 194, 194, 199], "ζ = 1/4*": [34, 37, 64, 66, 67, 72, 74, 79, 80, 91, 95, 96, 123, 125, 125, 129, 131, 135, 144, 146, 147, 150, 157, 157, 176, 177, 178, 181, 181, 183, 190, 191, 194, 196, 205, 206], "ζ = 1/2": [56, 56, 59, 59, 65, 65, 70, 70, 95, 95, 104, 104, 122, 122, 131, 131, 136, 136, 145, 145, 148, 148, 154, 154, 176, 176, 177, 177, 181, 181, 191, 191, 202, 202, 214, 214]}, "(0, 0, ζ)": {"ζ = 0": [0, 0, 0, 68, 68, 78, 78, 80, 81, 87, 87, 91, 124, 124, 127, 131, 131, 133, 143, 144, 148, 148, 157, 159, 172, 175, 179, 179, 186, 186, 190, 190, 192, 194, 194, 199], "ζ = 1/2*": [26, 26, 48, 62, 62, 75, 75, 76, 76, 89, 89, 96, 125, 125, 126, 128, 134, 134, 141, 144, 146, 146, 150, 152, 179, 179, 181, 181, 185, 185, 190, 190, 194, 194, 197, 201], "ζ = 1": [45, 45, 50, 50, 71, 71, 72, 72, 86, 86, 90, 90, 123, 123, 126, 126, 139, 139, 141, 141, 142, 142, 147, 147, 183, 183, 183, 183, 185, 185, 189, 189, 194, 194, 202, 202]}}, "density_of_states": {"bin_width_cm-1": 20, "percent_of_modes": [0, 1, 6, 15, 10, 1, 17, 17, 9, 18, 7]}, "mean_frequency_cm-1": 133, "mean_frequency_by_element_cm-1": {"Mg": 186, "Zr": 157, "Pd": 131, "Bi": 97}, "debye_temperature_of_the_mean_frequency_K": 255, "widest_gap_cm-1": 17, "branch_groups": [{"branches": 12, "range_cm-1": [0, 104], "kinetic_energy_percent": {"Bi": 70, "Pd": 23}}, {"branches": 12, "range_cm-1": [121, 161], "kinetic_energy_percent": {"Pd": 58, "Bi": 23, "Zr": 15}}, {"branches": 12, "range_cm-1": [172, 214], "kinetic_energy_percent": {"Mg": 44, "Zr": 31, "Pd": 19}}], "zero_point_energy_meV_per_atom": 24.8, "vibrational_free_energy_meV_per_atom": {"50 K": 24, "100 K": 19, "200 K": -5, "298 K": -39, "600 K": -190, "1000 K": -450}, "vibrational_entropy_J_per_K_mol_atoms": {"50 K": 5.0, "100 K": 14.8, "200 K": 29.3, "298 K": 38.7, "600 K": 55.8, "1000 K": 68.4}, "isochoric_heat_capacity_J_per_K_mol_atoms": {"50 K": 9.5, "100 K": 18.3, "200 K": 22.9, "298 K": 24.0, "600 K": 24.7, "1000 K": 24.9}, "isochoric_specific_heat_at_298_K_J_per_g_K": 0.193, "mean_on_site_force_constant_N_per_m": {"Mg": 51, "Zr": 141, "Pd": 118, "Bi": 136}, "rms_displacement_along_one_axis_at_298_K_Å": {"Mg": 0.11, "Zr": 0.076, "Pd": 0.086, "Bi": 0.081}, "rms_displacement_along_one_axis_at_0_K_Å": {"Mg": 0.063, "Zr": 0.037, "Pd": 0.038, "Bi": 0.032}, "rms_displacement_by_axis_at_298_K_Å": {"Mg": {"c": 0.107, "perpendicular to c": 0.111}, "Zr": {"c": 0.077, "perpendicular to c": 0.076}, "Pd": {"c": 0.087, "perpendicular to c": 0.086}, "Bi": {"c": 0.081, "perpendicular to c": 0.081}}}, "ground_state": {"method": "r²SCAN", "program": "dft", "energy_above_hull_meV_per_atom": 0, "magnetic_order": "none"}, "notes_on_the_results": {"notes": ["The zone's boundary is listed only where a wave doubles the cell. The softest mode there has 62% of its kinetic energy on Bi and 28% on Pd, and moves the atoms mostly perpendicular to c.", "It's calculated as a metal, without LO–TO splitting, so if the real crystal has a gap, the top of each band of modes may be too low.", "The remaining notes are on the crystal's structure and ground state.", "The ground state's bands, in r²SCAN, touch or overlap only slightly, and that functional can close a real gap."]}, "run_times": {"this_property": ["r²SCAN single point (12 atoms, 256 k-points): 45 s on 4 vCPUs (AMD EPYC).", "r²SCAN single point, 45 runs: from 27 s (12 atoms, 256 k-points) to 99 s (24 atoms, 128 k-points) on 16 vCPUs, summing to 48 min.", "phonopy, phonon spectrum and thermal properties from given force constants (12 atoms): 2 s on 4 vCPUs (AMD EPYC).", "phonopy, phonon density of states from given force constants (12 atoms): 2 s on 4 vCPUs (AMD EPYC).", "phonopy, phonon dispersion from given force constants (12 atoms): 2 s on 4 vCPUs (AMD EPYC).", "Together these used 13 vCPU-hours."]}}